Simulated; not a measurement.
{"formula": "CuPS4", "space_group": "C2/c", "property": "orbital make-up of the electronic states", "method": {"name": "r²SCAN+rVV10, with Löwdin's projections of the states", "program": "our DFT code", "known_error": "In our tests on 61 crystals, our DFT code and VASP agreed within 0.05 eV on a centre and 1 point on a share nine times in ten, but another choice of orbitals often changes a share by 10 to 60% of itself, and typically moves a centre by 0.1 eV, or by 0.3 for an early metal's d and 0.7 for a metal's p."}, "notes": ["Our DFT code projects the states on free atoms' orbitals, made orthogonal by Löwdin's method, and our own script averages over energy, so counts and shares are approximate.", "A shell's centre is the mean energy of the middle 80% of its filled states, over all its element's atoms, and its marks are the means around their 10% and 90% points. Its count includes its share of the bonds, so a formally empty shell has one too.", "Energies are from the valence-band top, and states are counted down to −12 eV, or −17 for P 3p and S 3p. A shell may have gaps between its marks, so its centre is a mean and needn't be a level. Weight in a distant band can pull a mark far out, and the centre too.", "The shares of the highest filled and the lowest empty state are means over any states that are degenerate with them. Those within 0.3 eV can differ, since a flatter band nearby can outweigh that state.", "The rest of the states lies in shells that aren't named, such as most elements' outer s, or in no orbital, as between the atoms. Most metals' empty p shells aren't projected on, so their neighbours' counts and shares take in part of that weight.", "The remaining notes are on the crystal's structure and ground state.", "r²SCAN+rVV10 puts Cu's and Ag's filled d levels too high, so such a compound's gap is typically 0.6 to 1.1 eV too narrow, and can close."], "caution": "The crystal's structure or ground state is in some doubt; see the notes after the results.", "structure": {"cell": {"a": 12.118, "b": 8.934, "c": 5.573, "beta": 106.93}, "sites": [["Cu", "4c", 0.25, 0.25, 0], ["P", "4e", 0, 0.7483, 0.25], ["S", "8f", 0.0986, 0.3687, 0.0508], ["S", "8f", 0.1305, 0.1342, 0.6752]], "relaxed_in": "r²SCAN+rVV10", "starting_structure": "a calculated one from the Alexandria database"}, "values": {"filled_shells": {"Cu 3d": {"electrons_per_atom": 9.4, "centre_eV": -3.06, "lower_mark_eV": -4.7, "upper_mark_eV": -1.8}, "P 3p": {"electrons_per_atom": 2.8, "centre_eV": null, "lower_mark_eV": null, "upper_mark_eV": -3.4}, "S 3p": {"electrons_per_atom": 4.5, "centre_eV": -2.56, "lower_mark_eV": -6.0, "upper_mark_eV": -0.4}}, "shares_within_0.3_eV_of_the_valence_band_top_percent": {"S 3p": 93, "Cu 3d": 6, "the rest": 1}, "shares_within_0.3_eV_of_the_conduction_band_bottom_percent": {"S 3p": 73, "Cu 3d": 22, "P 3p": 1, "the rest": 5}, "shares_of_the_highest_filled_state_percent": {"S 3p": 90, "Cu 3d": 9, "the rest": 1}, "shares_of_the_lowest_empty_state_percent": {"S 3p": 73, "Cu 3d": 23, "P 3p": 1, "the rest": 4}}, "ground_state": {"method": "r²SCAN+rVV10", "program": "our DFT code", "energy_above_hull_meV_per_atom": 51, "magnetic_order": "none"}, "notes_on_the_results": {"notes": ["Part of P 3p lies far down, among the s bands, which pull its lower mark down to −13.5 eV, and can pull its centre too, which comes out at −7.76 eV, so neither is given as a value.", "The remaining notes are on the crystal's structure and ground state.", "The crystal's relaxation began in space group P-1 with 12 atoms in the primitive cell, and ended within 0.03 Å of the higher symmetry of space group C2/c.", "Learned potentials relaxed some other structures of this formula and put them higher, and DFT didn't calculate them, so one may still be lower."]}, "run_times": {"this_property": ["Our DFT code, r²SCAN+rVV10 single point with density of states (12 atoms, 96 k-points, 704-point k-mesh for the density of states): 40 s on 16 vCPUs (AMD EPYC)."]}}